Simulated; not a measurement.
{"formula": "C20H20N2O8Zn", "space_group": "P-1", "property": "electric field gradients and quadrupole couplings", "method": {"name": "r²SCAN+rVV10", "program": "dft", "known_error": "In our tests on 74 crystals, 83 quadrupole couplings of various elements lay typically 10% from the measured ones, and within 25% four times in five, though small ones can be far off."}, "notes": ["The gradients are for atoms at rest. Vzz is the tensor's principal value of largest size. A coupling is the size of eQVzz/h, for the isotope's tabulated quadrupole moment Q (Stone, IAEA, INDC(NDS)-0833, 2021). A site's number counts its element's sites in the structure's order.", "Our tests had no ²H, and no ¹⁴N in a molecule. Where water or a CH₃, NH₃ or NH₄ group turns, a measured coupling is an average, and can be far smaller.", "The remaining notes are on the crystal's structure and ground state.", "The gap in r²SCAN+rVV10 is typically 20 to 30% too narrow, by our tests."], "caution": "Some of these results are doubtful; see the notes after them.", "structure": {"cell": {"a": 5.623, "b": 7.922, "c": 10.612, "alpha": 105.76, "beta": 96.27, "gamma": 98.45}, "sites": [["N", "2i", 0.005, 0.1944, 0.1866], ["H", "2i", 0.1303, 0.7739, 0.3885], ["H", "2i", 0.1307, 0.9894, 0.6054], ["H", "2i", 0.2386, 0.5581, 0.2487], ["H", "2i", 0.2593, 0.2405, 0.9448], ["H", "2i", 0.3155, 0.7335, 0.8766], ["H", "2i", 0.3278, 0.5157, 0.6663], ["H", "2i", 0.3262, 0.1432, 0.2683], ["H", "2i", 0.3392, 0.3507, 0.4887], ["H", "2i", 0.3859, 0.5432, 0.108], ["H", "2i", 0.4581, 0.1165, 0.9326], ["Zn", "1a", 0, 0, 0], ["C", "2i", 0.0022, 0.4372, 0.4346], ["C", "2i", 0.1298, 0.719, 0.1264], ["C", "2i", 0.1729, 0.7109, 0.7933], ["C", "2i", 0.1801, 0.5894, 0.6729], ["C", "2i", 0.1844, 0.2214, 0.2879], ["C", "2i", 0.1896, 0.3393, 0.4117], ["C", "2i", 0.2938, 0.8709, 0.4366], ["C", "2i", 0.2924, 0.9926, 0.5586], ["C", "2i", 0.3217, 0.635, 0.1884], ["C", "2i", 0.4961, 0.1227, 0.6223], ["O", "2i", 0.0853, 0.3597, 0.8943], ["O", "2i", 0.2086, 0.8619, 0.099], ["O", "2i", 0.3325, 0.155, 0.9846], ["O", "2i", 0.4692, 0.2398, 0.7384]], "relaxed_in": "r²SCAN+rVV10", "starting_structure": "a measured one from the Crystallography Open Database"}, "values": {"sites": {"N": {"Vzz_1e21_V_per_m2": -7.39, "asymmetry": 0.26, "Vzz_axis": "at 58° to its shortest bond (to C)", "isotope": "14N", "quadrupole_coupling_size_MHz": 3.65, "highest_NQR_line_MHz": 2.97}, "H1": {"Vzz_1e21_V_per_m2": 2.87, "asymmetry": 0.08, "isotope": "2H", "quadrupole_coupling_size_MHz": 0.199, "highest_NQR_line_MHz": 0.153}, "H2": {"Vzz_1e21_V_per_m2": 2.88, "asymmetry": 0.06, "isotope": "2H", "quadrupole_coupling_size_MHz": 0.199, "highest_NQR_line_MHz": 0.152}, "H3": {"Vzz_1e21_V_per_m2": 2.71, "asymmetry": 0.07, "isotope": "2H", "quadrupole_coupling_size_MHz": 0.187, "highest_NQR_line_MHz": 0.144}, "H4": {"Vzz_1e21_V_per_m2": 2.55, "asymmetry": 0.14, "isotope": "2H", "quadrupole_coupling_size_MHz": 0.176, "highest_NQR_line_MHz": 0.138}, "H5": {"Vzz_1e21_V_per_m2": 2.69, "asymmetry": 0.08, "isotope": "2H", "quadrupole_coupling_size_MHz": 0.186, "highest_NQR_line_MHz": 0.143}, "H6": {"Vzz_1e21_V_per_m2": 2.9, "asymmetry": 0.08, "isotope": "2H", "quadrupole_coupling_size_MHz": 0.201, "highest_NQR_line_MHz": 0.155}, "H7": {"Vzz_1e21_V_per_m2": 2.78, "asymmetry": 0.07, "isotope": "2H", "quadrupole_coupling_size_MHz": 0.192, "highest_NQR_line_MHz": 0.147}, "H8": {"Vzz_1e21_V_per_m2": 2.89, "asymmetry": 0.07, "isotope": "2H", "quadrupole_coupling_size_MHz": 0.2, "highest_NQR_line_MHz": 0.153}, "H9": {"Vzz_1e21_V_per_m2": 2.69, "asymmetry": 0.06, "isotope": "2H", "quadrupole_coupling_size_MHz": 0.186, "highest_NQR_line_MHz": 0.142}, "H10": {"Vzz_1e21_V_per_m2": 3.68, "asymmetry": 0.1, "isotope": "2H", "quadrupole_coupling_size_MHz": 0.254, "highest_NQR_line_MHz": 0.197}, "Zn": {"Vzz_1e21_V_per_m2": -2.56, "asymmetry": 0.63, "isotope": "67Zn", "quadrupole_coupling_size_MHz": 7.54, "highest_NQR_line_MHz": 2.12}, "C1": {"Vzz_1e21_V_per_m2": 3.28, "asymmetry": 0.37}, "C2": {"Vzz_1e21_V_per_m2": 3.77, "asymmetry": 0.37}, "C3": {"Vzz_1e21_V_per_m2": 3.59, "asymmetry": 0.76}, "C4": {"Vzz_1e21_V_per_m2": 2.89, "asymmetry": 0.11}, "C5": {"Vzz_1e21_V_per_m2": 3.28, "asymmetry": 0.74}, "C6": {"Vzz_1e21_V_per_m2": 2.72, "asymmetry": 0.11}, "C7": {"Vzz_1e21_V_per_m2": 2.03, "asymmetry": 0.15}, "C8": {"Vzz_1e21_V_per_m2": 2.22, "asymmetry": 0.1}, "C9": {"Vzz_1e21_V_per_m2": 4.14, "asymmetry": 0.24}, "C10": {"Vzz_1e21_V_per_m2": -3.28, "asymmetry": 0.35}, "O1": {"Vzz_1e21_V_per_m2": -12.4, "asymmetry": 0.45, "isotope": "17O", "quadrupole_coupling_size_MHz": 7.66, "highest_NQR_line_MHz": 2.22}, "O2": {"Vzz_1e21_V_per_m2": 10.4, "asymmetry": 0.97, "isotope": "17O", "quadrupole_coupling_size_MHz": 6.46, "highest_NQR_line_MHz": 1.72}, "O3": {"Vzz_1e21_V_per_m2": -12.0, "asymmetry": 0.88, "isotope": "17O", "quadrupole_coupling_size_MHz": 7.41, "highest_NQR_line_MHz": 2.0}, "O4": {"Vzz_1e21_V_per_m2": 17.7, "asymmetry": 0.72, "isotope": "17O", "quadrupole_coupling_size_MHz": 11.0, "highest_NQR_line_MHz": 3.04}}}, "ground_state": {"method": "r²SCAN+rVV10", "program": "dft", "energy_above_hull_meV_per_atom": 190, "magnetic_order": "none"}, "notes_on_the_results": {"notes": ["By Löwdin's projections, N's p orbital along the axis of Vzz holds 1.59 electrons, and the two across it 1.18 each on average. These counts move charge from anions to cations, so they compare only between sites with like neighbours, and to about 0.03 electron. In our tests such counts followed large changes of a gradient, but not always those of about 10%.", "Where the asymmetry is near 1, Vzz's sign and axis say little."]}, "run_times": {"this_property": ["r²SCAN+rVV10 single point with electric field gradients (51 atoms, 96 k-points): 21 s on 16 vCPUs (AMD EPYC).", "r²SCAN+rVV10 single point (51 atoms, 96 k-points): 31 s on 16 vCPUs (AMD EPYC).", "Together these used 14 vCPU-minutes."]}}